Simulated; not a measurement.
{"formula": "Tl2HgGeTe4", "space_group": "I-42m", "property": "band gap under pressure", "method": {"name": "r²SCAN+rVV10, from cells of slightly less and more volume with the shape and atoms relaxed, at 0 K", "program": "dft", "known_error": "In our tests of r²SCAN on nine mostly stiff crystals without moments, the gap's dE/d ln V was on average 1.0 eV from the measured one and its dE/dP 7 meV per GPa, though a soft crystal's error per GPa can be many times that."}, "notes": ["The remaining notes are on the crystal's structure and ground state.", "The ground state's two gaps alone don't show whether spin–orbit coupling has inverted the bands."], "caution": "Some of these results are doubtful; see the notes after them.", "values": {"gap_slope_with_pressure_meV_per_GPa": -207, "gap_slope_with_log_volume_eV": 5.62, "least_direct_gap_slope_with_log_volume_eV": 4.59, "hydrostatic_bulk_modulus_GPa": 27.2}, "structure": {"cell": {"a": 8.421, "c": 7.121}, "sites": [["Tl", "4c", 0, 0.5, 0], ["Hg", "2a", 0, 0, 0], ["Ge", "2b", 0, 0, 0.5], ["Te", "8i", 0.1749, 0.1749, 0.2763]], "relaxed_in": "r²SCAN+rVV10", "starting_structure": "a measured one from the Crystallography Open Database"}, "ground_state": {"method": "r²SCAN+rVV10", "program": "dft", "energy_above_hull_meV_per_atom": 0, "band_gap_eV": 0.15, "band_gap_with_spin_orbit_eV": 0.08, "magnetic_order": "none"}, "notes_on_the_results": {"notes": ["With 1% less and more volume (steps of 0.01 in ln V), and the shape and atoms relaxed, the pressure changes by +0.28 and −0.26 GPa, which is a bulk modulus of 27.2 GPa. Each 1% of volume changes a by 0.39% and c by 0.22%.", "The r²SCAN+rVV10 gap changes by −57 meV when squeezed and by +56 meV when stretched, so dE/d ln V is 5.62 eV and dE/dP is −206.7 meV per GPa.", "The least direct gap changes by −46 meV when squeezed and by +46 meV when stretched, so its dE/d ln V is 4.59 eV and its dE/dP is −168.9 meV per GPa.", "Spin–orbit coupling may invert the bands, and these values, which leave it out, could then be far off.", "The remaining notes are on the crystal's structure and ground state.", "In r²SCAN+rVV10, a gap as narrow as this crystal's is often half the real one, or less."]}, "run_times": {"this_property": ["r²SCAN+rVV10 relaxation in a fixed cell, 5 runs (8 atoms, 192 k-points): from 8 s (1 step) to 16 s (3 steps) on 16 vCPUs (AMD EPYC), summing to 58 s.", "r²SCAN+rVV10 single point with band energies (8 atoms, 5×5×5 k-mesh, bands at 62 k-points): 28 s on 4 vCPUs (AMD EPYC).", "r²SCAN+rVV10 single point with band energies, 2 runs (8 atoms, 5×5×5 k-mesh, bands at 62 k-points): 12 s each on 16 vCPUs (AMD EPYC).", "Together these used 24 vCPU-minutes."]}}